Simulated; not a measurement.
{"formula": "Sr2YMnS5", "space_group": "Cmc2_1", "property": "band gap", "method": {"name": "HSE06, without phonons or spin–orbit coupling", "program": "dft", "known_error": "In our tests on 44 magnetic insulators of 3d metals, HSE06 missed the measured gap, mostly an edge of absorption, by 0.7 eV on average, and was usually too wide."}, "notes": ["Whether the gap is direct is judged in the zone of the magnetic cell, which is twice as large as the crystal's primitive cell and folds its bands.", "HSE06 can hold up moments and open a false gap in a compound that is really a metal, as many with one d electron or a mixed valence are.", "The remaining notes are on the crystal's structure and ground state.", "r²SCAN can choose the wrong magnetic order, or give one to a crystal that really has none."], "caution": "The crystal's structure or ground state is in some doubt; see the notes after the results.", "values": {"band_gap_eV": 0.82, "gap_type": "indirect", "least_direct_gap_eV": 0.94}, "structure": {"cell": {"a": 4.057, "b": 17.403, "c": 12.193}, "sites": [["Sr", "4a", 0, 0.1199, 0], ["Sr", "4a", 0, 0.1245, 0.3509], ["Y", "4a", 0, 0.1998, 0.6593], ["Mn", "4a", 0, 0.4468, 0.2518], ["S", "4a", 0, 0.0324, 0.6676], ["S", "4a", 0, 0.3038, 0.0125], ["S", "4a", 0, 0.3185, 0.3159], ["S", "4a", 0, 0.3497, 0.6748], ["S", "4a", 0, 0.4993, 0.9159]], "relaxed_in": "r²SCAN", "starting_structure": "a calculated one from the Alexandria database"}, "ground_state": {"method": "r²SCAN", "program": "dft", "energy_above_hull_meV_per_atom": 60, "band_gap_eV": 0.2, "magnetic_order": "antiferromagnetic"}, "notes_on_the_results": {"notes": ["The remaining notes are on the crystal's structure and ground state.", "Against the structure on which the magnetic orders were first compared, the lowest one's relaxation strains the crystal by up to 1.3% and shifts atoms by up to 0.14 Å.", "Calculated moments can open a gap as narrow as this crystal's in one that is really a metal, as r²SCAN's do in TaSe₂, though a real gap may also be wider."]}, "run_times": {"this_property": ["HSE06 single point with band energies, 4 runs (36 atoms, 8 k-points, spin-polarised): from 2.4 min (bands at 5 k-points) to 5.9 min (bands at 11 k-points) on 32 vCPUs (AMD EPYC), summing to 18 min.", "PBEsol+U single point, 2 runs (36 atoms, 4 k-points, spin-polarised): 19 to 22 s each on 4 vCPUs (AMD EPYC).", "PBEsol+U search for the lowest filling of the orbitals (36 atoms, 4 k-points, spin-polarised, light settings): 21 s on 4 vCPUs (AMD EPYC).", "HSE06 single point with band energies (36 atoms, 8 k-points, bands at 5 k-points, spin-polarised): 19 min on 32 vCPUs (AMD EPYC).", "Together these used 20 vCPU-hours."]}}